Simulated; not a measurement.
{"formula": "Cs2SCl4", "space_group": "I4/mmm", "property": "relaxed structure and formation energy", "method": {"name": "r²SCAN+rVV10", "program": "dft"}, "notes": ["A learned potential took the relaxation's first steps, and DFT finished it. No distortion of lower symmetry was looked for, except any that an order of spins or orbitals brings, so the crystal may be unstable against one.", "The hull is built from a list of measured and predicted phases of these elements, in the same method. Most of those were relaxed by a learned potential and then loosely by DFT, which in a few left the potential's cell as it was.", "The formation energy is relative to bcc Cs, orthorhombic S₈ and Cl₂ molecules.", "Our list of phases has no other structure of this formula, so none was compared.", "The gap of a halide in r²SCAN+rVV10 is typically 25 to 35% too narrow, by our tests."], "values": {"formation_energy_eV_per_atom": -1.435, "energy_above_hull_meV_per_atom": 79, "cohesive_energy_eV_per_atom": 2.85, "band_gap_eV": 2.55, "gap_is_direct": false, "least_direct_gap_eV": 2.59, "density_g_per_cm3": 2.92, "volume_Å3_per_atom": 35.73, "magnetic_order": "none", "dimensions_of_bonding": 3, "is_polar": false, "nearest_neighbours_Å": {"S–Cl": 2.37, "Cs–Cl": 3.5}, "neighbours": {"Cs": "8 Cl at 3.50 Å [distorted CsCl₈ cube]", "S": "4 Cl at 2.37 Å", "Cl": "1 S at 2.37 Å and 4 Cs at 3.50 Å"}, "lowest_mixture_of_other_formulas": [{"formula": "Cs2SCl6", "space_group": "Fm-3m", "share_of_atoms": 0.643, "formation_energy_eV_per_atom": -1.314, "structure_is_by_analogy": true}, {"formula": "CsCl", "space_group": "Pm-3m", "share_of_atoms": 0.286, "formation_energy_eV_per_atom": -2.341, "structure_is_from": "the Materials Project"}, {"formula": "S", "share_of_atoms": 0.071}], "energy_above_that_mixture_meV_per_atom": 79}, "structure": {"cell": {"a": 7.286, "c": 9.424}, "sites": [["Cs", "4d", 0, 0.5, 0.25], ["S", "2a", 0, 0, 0], ["Cl", "8h", 0.23, 0.23, 0]], "relaxed_in": "r²SCAN+rVV10", "before_relaxation": {"source": "a calculated one from the Alexandria database", "space_group": "I4/mmm", "cell": {"a": 7.612, "c": 9.553}, "sites": [["Cs", "4d", 0, 0.5, 0.25], ["S", "2a", 0, 0, 0], ["Cl", "8h", 0.221, 0.221, 0]]}}, "notes_on_the_results": {"notes": ["The relaxed crystal is itself among the listed phases, one from Alexandria.", "No moments survive from a start with parallel spins.", "The band gap is indirect, from the zone-boundary point k = (0.5, 0.5, 0.5) to a point near k = (0.51, 0, 0). The least direct gap lies at a point near k = (0.5, 0, 0). Here k is in the reciprocal axes of the conventional cell."], "on_the_method": {"known_error": "On compounds with a large volume per atom in our tests, it missed measured formation enthalpies by 0.06 eV per atom and volumes by 1.7% on average. Its competing phases and elements may have used any of our builds. Put on one zero, their energies agreed within 0.13 meV per atom in nine of ten, but about one magnetic run in fifty ended in another state."}}, "run_times": {"relaxation_and_ground_state": ["The learned potential PET-MAD, first guess at the structure, which DFT may not use (7 atoms): 16 s on 4 vCPUs (AMD EPYC).", "r²SCAN+rVV10 single point (7 atoms, 45 k-points, spin-polarised): 8 s on 4 vCPUs (Intel Xeon 6975P-C).", "r²SCAN+rVV10 relaxation, 2 runs (7 atoms): 9 s (45 k-points, 7 steps) and 10 s (144 k-points, 2 steps) on 4 vCPUs (Intel Xeon).", "r²SCAN+rVV10 single point with band energies, 2 runs (7 atoms, 75 k-points): 6 s (bands at 20 k-points) and 9 s (bands at 38 k-points) on 16 vCPUs (Intel Xeon).", "Together these used 6.9 vCPU-minutes."]}}